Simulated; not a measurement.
{"title": "Further dissociation, on bare Pt(111): first AlMe₃ monomer dissociates at its bond to Me; and in this step the fragment gives Me to the face", "sort": "further dissociation", "process": "Steps of this sort occur in chemical vapour and atomic layer deposition. These molecules and this surface are one of many combinations that were calculated for comparison, and need not be a working process.", "equation": "AlMe₂* → AlMe* + Me*", "notation": "A star marks what is bound to the surface. Me is methyl.", "surface": "bare Pt(111), carrying the product of AlMe₃ → AlMe₂* + Me*. As first prepared, its Al atom was bonded to three Pt of the face's own", "molecules": ["AlMe₃, trimethylaluminium (TMA)"], "series": [{"series": "on several surfaces: first AlMe₃ monomer dissociates at its bond to Me; and in this step the fragment gives Me to the face", "what_changes": "the surface", "here": "bare Pt(111)"}, {"series": "on bare Pt(111): AlMe₃ monomer loses one Me after another, the first as it arrives from the gas", "what_changes": "the number of ligands already lost", "here": 1}], "method": {"slab": "The slab was cut from the bulk crystal, with 4 atomic layers. The lowest 2 are held at the bulk's places. The cell has r²SCAN+rVV10's own lattice constants. For this record DFT relaxed all but the 32 held atoms of the slab's 77 (AlPt₆₄C₃H₉), in a periodic cell of 11.10 by 11.10 Å at 120° (1.07 nm²) that is 25 Å high.", "dft": "Plane-wave PAW DFT in our DFT code, with a cutoff of 570 eV (around which the plane waves fade out), a 3×3 mesh of k-points centred on Γ, Gaussian smearing of 0.2 eV and a dipole correction. Structures were converged on r²SCAN+rVV10's own forces, to 0.03 eV/Å unless a doubt says otherwise, by our optimiser, in which a learned potential only chooses the next point. Each energy is then a single point with a search for lower electronic states, magnetic ones included. The values in rev-vdW-DF2 and RPBE are such single points on r²SCAN+rVV10's structures, and not those methods' own minima or saddles. RPBE has no dispersion term, so can put a state that dispersion binds, as it does a large adsorbed molecule, far too high.", "search": "Paths were searched with the potential PET-MAD (PET-MAD-S 1.6, learned from r²SCAN without spin), with D3(BJ) added. From 3 choices of reacting atoms it relaxed 224 poses with the bonds half made, tried to climb from 41 of them to saddles, and drove the bonds from 20 other starts, and found 14 paths, repeats included. The choices were of these sorts: towards a Pt atom bonded to one Al and nine Pt; towards a Pt atom bonded to one Al, one C and nine Pt. A second learned potential made 149 further searches for saddles. 6 of the lowest paths were then tried in DFT. The record gives one that runs downhill from the gas if there is one, and otherwise the lowest, preferring those without side reactions. Each saddle has a negative curvature in DFT, and was followed down on both sides. A lower path, or another reaction altogether, may exist.", "zero_point_terms": "They are harmonic, from the vibrations of 8 atoms at and around the reacting bonds, with all the others held. Each is for r²SCAN+rVV10's own states, and needn't suit a method whose value is between others.", "warnings": "The optimiser's points go through the program's interface for dynamics, which can warn of a trajectory's energy whenever the search jumps to an unrelated structure. A real change of electronic state at a given structure shows against its single point, and is then listed as a doubt."}, "known_errors": ["This sort of step hasn't been checked against measurements. Where 17 of our saddles' energies from the gas were set against experiments, mostly for small molecules on silicon and metals, r²SCAN+rVV10 was off by 0.38 eV on average (70% of their mean size), and too low in 16. On the same structures the error was 0.30 eV (55%) in rev-vdW-DF2, 0.28 eV (51%) in RPBE.", "In 97 random steps of this kind, searched with one potential, a second search with twice the tries found a path more than 0.1 eV lower, or one with no barrier, in 16, where barriers averaged 0.9 eV. Three slower ones hadn't ended, and neither search can find a mechanism that wasn't among its routes.", "On our structures, mostly of non-metals, VASP's single points repeated 133 of r²SCAN+rVV10's barriers to 0.008 eV on average (1% of their mean size), and 159 reaction energies to 0.012 eV (1%). A finer k-mesh moved such values by under 0.01 eV on average (under 1%), and by 0.17 eV at most.", "Energies are electronic ones, extrapolated to no smearing, with no zero-point, thermal or entropy terms and no spin–orbit coupling. They hold for this slab and coverage, and the slab's size wasn't varied for this case."], "doubts": ["Some of these results are doubtful; see the notes after them."], "reacting_bonds": {"site_and_mechanism": "towards a Pt atom bonded to one Al, one C and nine Pt (as the search began, since a pair that it drew together doesn't meet on the path)", "bonds_to_break": ["Al65–C74"], "pairs_that_the_search_drew_together": ["C74–Pt59"]}, "outcome": "Two saddles were found on the path.", "values": [{"quantity": "barrier"}, {"quantity": "reverse barrier"}, {"quantity": "reaction energy"}, {"quantity": "reaction energy to the lowest product found"}], "states": {"about": "All of these are r²SCAN+rVV10's, unless a key names another method. An atom's number is its place in the cell, and a bonded neighbour is any atom within about 1.3 times the sum of the covalent radii, which at a saddle can be a mere contact. Energies count from the surface before the step, with any arriving gas far away. An imaginary wavenumber is from DFT's curvature along a direction that the optimiser's model gave, so its size is a lower limit. Stiff vibrations are the harmonic ones above 1300 cm⁻¹, of the atoms around the reacting bonds alone. Atoms' moments are Hirshfeld's. A d band's centre is taken from 10 eV below the Fermi level to 5 eV above. The dipole is the whole cell's, and is positive where its positive end is on top.", "in_order": [{"state": "the surface before the step", "is": "a minimum", "energy_eV": 0.0, "lengths_Å": {"Al65–C74": 1.94, "C74–Pt59": 4.85}, "stiff_vibrations_per_cm": [1433, 1435, 3020, 3108, 3109], "bonded_neighbours_Å": {"Pt59": "C70 2.06, 9 Pt at 2.75 to 2.93", "Al65": "C74 1.94, Pt56 2.43, Pt55 2.43, Pt60 2.46", "C74": "H77 1.09, H75 1.09, H76 1.09, Al65 1.94"}, "bader_charges_e": {"Pt59": 0.09, "Al65": 2.23, "C74": -0.76}, "work_function_eV": 4.97, "d_band_centres_from_the_fermi_level_eV": {"Pt59": -2.71}, "dipole_e_Å": 0.49}, {"state": "the path's start", "is": "a minimum", "energy_eV": 0.0, "lengths_Å": {"Al65–C74": 1.94, "C74–Pt59": 4.85}}, {"state": "saddle 1", "is": "a saddle", "energy_eV": 1.42, "lengths_Å": {"Al65–C74": 2.1, "C74–Pt59": 3.67}, "imaginary_wavenumber_per_cm": 211, "stiff_vibrations_per_cm": [1390, 1417, 2976, 3032, 3086], "bonded_neighbours_Å": {"Pt59": "C70 2.06, 9 Pt at 2.71 to 2.92", "Al65": "C74 2.10, Pt56 2.34, Pt55 2.34, Pt60 2.44", "C74": "H75 1.09, H76 1.10, H77 1.10, Al65 2.10, Pt60 2.28"}, "bader_charges_e": {"Pt59": 0.08, "Al65": 1.92, "C74": -0.6}, "work_function_eV": 4.55, "dipole_e_Å": 0.74, "other_bonds_since_the_reactants": "Pt60–C74 formed"}, {"state": "intermediate 1", "is": "a minimum", "energy_eV": 1.41, "lengths_Å": {"Al65–C74": 2.21, "C74–Pt59": 3.6}, "other_bonds_since_the_reactants": "Pt60–C74 formed"}, {"state": "saddle 2", "is": "a saddle", "energy_eV": 1.42, "lengths_Å": {"Al65–C74": 2.4, "C74–Pt59": 3.6}, "imaginary_wavenumber_per_cm": 79, "stiff_vibrations_per_cm": [1408, 1457, 2967, 3041, 3063], "bonded_neighbours_Å": {"Pt59": "C70 2.06, 9 Pt at 2.71 to 2.92", "Al65": "Pt56 2.33, Pt55 2.33, Pt60 2.62, C74 2.40", "C74": "H75 1.09, H76 1.09, H77 1.10, Pt60 2.10, Al65 2.40"}, "bader_charges_e": {"Pt59": 0.09, "Al65": 1.67, "C74": -0.3}, "moments_muB": {"cell": 0.91, "Pt59": 0.0, "Al65": 0.16, "C74": 0.01}, "work_function_eV": 4.67, "dipole_e_Å": 0.68, "other_bonds_since_the_reactants": "Pt60–C74 formed"}, {"state": "the path's end", "is": "a minimum", "energy_eV": 0.92, "lengths_Å": {"Al65–C74": 3.51, "C74–Pt59": 3.54}, "stiff_vibrations_per_cm": [1440, 1450, 3028, 3144, 3181], "bonded_neighbours_Å": {"Pt59": "C70 2.06, 9 Pt at 2.74 to 2.92", "Al65": "Pt51 2.38, Pt55 2.40, Pt56 2.41", "C74": "H75 1.08, H77 1.09, H76 1.09, Pt60 2.06"}, "bader_charges_e": {"Pt59": 0.09, "Al65": 1.5, "C74": -0.08}, "work_function_eV": 4.82, "dipole_e_Å": 0.58, "other_bonds_since_the_reactants": "Pt51–Al65 and Pt60–C74 formed, and Pt60–Al65 parted"}]}, "structures": {"about": "Positions in Å of the reacting groups and the atoms that hold them, with the vacuum along +z. The slab is periodic in its plane, so two bonded atoms may be printed a cell apart. The minima and saddles are r²SCAN+rVV10's.", "the path's start": "Pt51 2.76 1.60 12.79; Pt55 5.55 1.56 12.86; Pt56 4.12 4.03 12.86; Pt59 8.36 1.59 13.01; Pt60 6.97 4.02 12.87; Al65 5.51 3.18 14.67; C74 5.54 3.20 16.61; H75 5.55 2.18 17.00; H76 6.43 3.72 16.98; H77 4.66 3.71 17.00", "saddle 1": "Pt51 2.79 1.61 12.79; Pt55 5.58 1.51 12.86; Pt56 4.10 4.08 12.85; Pt59 8.41 1.56 12.99; Pt60 7.04 4.06 13.01; Al65 5.40 3.12 14.54; C74 7.09 4.10 15.29; H75 7.41 3.22 15.86; H76 8.00 4.69 15.13; H77 6.44 4.75 15.88", "saddle 2": "Pt51 2.82 1.63 12.82; Pt55 5.63 1.49 12.83; Pt56 4.11 4.13 12.83; Pt59 8.42 1.56 13.00; Pt60 6.97 4.02 13.09; Al65 5.10 2.94 14.57; C74 7.11 4.11 15.18; H75 7.27 3.14 15.67; H76 8.02 4.69 15.34; H77 6.31 4.67 15.68", "the path's end": "Pt51 2.71 1.56 12.81; Pt55 5.62 1.57 12.87; Pt56 4.17 4.08 12.87; Pt59 8.37 1.57 13.00; Pt60 6.98 4.03 13.05; Al65 4.11 2.37 14.56; C74 7.11 4.11 15.10; H75 7.17 3.10 15.49; H76 8.01 4.67 15.37; H77 6.23 4.61 15.49"}, "notes_on_the_results": {"doubts": ["On the prepared surface one Me had left the Al atom, which the equations don't show.", "The prepared surface is metastable. In r²SCAN+rVV10 the step before also gave a product 0.34 eV lower, in which a further proton or ligand had moved.", "The search met a form of the surface 0.26 eV below the one that it began from, and energies count from the lower. A state that doesn't share that form may be too high by about as much.", "The program warned of the electronic state or energy of the lowest product (unconfirmed nonmagnetic state).", "The program warned of the electronic state or energy of the surface before the step (unconfirmed nonmagnetic state).", "The program warned of the electronic state or energy of the path's start (unconfirmed nonmagnetic state).", "The program warned of the electronic state or energy of saddle 1 (unconfirmed nonmagnetic state).", "The program warned of the electronic state or energy of intermediate 1 (unconfirmed nonmagnetic state).", "The program warned of the electronic state or energy of the path's end (unconfirmed nonmagnetic state)."]}, "run_times": ["search for the lowest product with the learned potential PET-MAD and D3(BJ), 2 runs (77 atoms): 382 to 567 s each on 16 vCPUs (AMD EPYC).", "first guesses at the step's saddles with the learned potential PET-MAD and D3(BJ), 2 runs (77 atoms): 193 to 304 s each on 16 vCPUs (Intel Xeon).", "relaxations with a learned potential, and not DFT, 2 runs (77 atoms): 25 to 50 s each on one shared H100.", "checks of the proposed structures with the learned potential PET-MAD and D3(BJ), 3 runs (77 atoms): 24 to 66 s each on 8 vCPUs (AMD EPYC, Intel Xeon).", "r²SCAN+rVV10 relaxation in our DFT code, with the learned potential PET-MAD choosing the steps, 11 runs (64 to 77 atoms): 84 to 636 s each on 16 vCPUs (AMD EPYC, Intel Xeon).", "r²SCAN+rVV10 single point in our DFT code, with a search for lower electronic states, 16 runs (64 to 77 atoms): 1,506 to 5,675 s each on 16 vCPUs (AMD EPYC, Intel Xeon).", "r²SCAN+rVV10 relaxation of a molecule in our DFT code, with the learned potential PET-MAD choosing the steps (13 atoms): 36 s on 8 vCPUs (AMD EPYC).", "r²SCAN+rVV10 single point of a molecule in our DFT code, with a search for lower electronic states (13 atoms): 57 s on 8 vCPUs (AMD EPYC).", "search for the step's paths with the learned potential PET-MAD and D3(BJ) (77 atoms): 3,668 s on 16 vCPUs (Intel Xeon).", "searches for saddles and their ends with a learned potential, and not DFT, 3 runs (77 atoms): 7 to 167 s each on one shared H100.", "turning groups about their bonds, with no energies: 2 s on 4 vCPUs (AMD EPYC).", "r²SCAN+rVV10 search for saddles and their ends in our DFT code, with the learned potential PET-MAD choosing the steps (77 atoms): 5,881 s on 16 vCPUs (Intel Xeon).", "rev-vdW-DF2 single point in our DFT code, with a search for lower electronic states, 2 runs (77 atoms): 343 to 510 s each on 16 vCPUs (AMD EPYC).", "RPBE single point in our DFT code, with a search for lower electronic states, 2 runs (77 atoms): 351 to 822 s each on 16 vCPUs (AMD EPYC, Intel Xeon).", "rev-vdW-DF2 single points on 3 structures in our DFT code, with a search for lower electronic states (77 atoms): 581 s on 32 vCPUs (AMD EPYC).", "RPBE single points on 3 structures in our DFT code, with a search for lower electronic states (77 atoms): 619 s on 32 vCPUs (AMD EPYC).", "r²SCAN+rVV10 force constants by finite differences in our DFT code, 4 runs (77 atoms): 1,305 to 2,842 s each on 16 vCPUs (AMD EPYC, Intel Xeon)."]}